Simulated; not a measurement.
{"formula": "C11H10N2O6", "space_group": "P-1", "property": "electric field gradients and quadrupole couplings", "method": {"name": "r²SCAN+rVV10", "program": "dft", "known_error": "In our tests on 74 crystals, 83 quadrupole couplings of various elements lay typically 10% from the measured ones, and within 25% four times in five, though small ones can be far off."}, "notes": ["The gradients are for atoms at rest. Vzz is the tensor's principal value of largest size. A coupling is the size of eQVzz/h, for the isotope's tabulated quadrupole moment Q (Stone, IAEA, INDC(NDS)-0833, 2021). A site's number counts its element's sites in the structure's order.", "Our tests had no ²H, and no ¹⁴N in a molecule. Where water or a CH₃, NH₃ or NH₄ group turns, a measured coupling is an average, and can be far smaller.", "The remaining notes are on the crystal's structure and ground state.", "In a crystal of molecules, the gap in r²SCAN+rVV10 was typically 35 to 45% narrower than by G₀W₀ in our tests."], "caution": "Some of these results are doubtful; see the notes after them.", "values": {"sites": {"C1": {"Vzz_1e21_V_per_m2": -2.56, "asymmetry": 0.71}, "C2": {"Vzz_1e21_V_per_m2": 2.17, "asymmetry": 0.48}, "C3": {"Vzz_1e21_V_per_m2": 3.8, "asymmetry": 0.83}, "C4": {"Vzz_1e21_V_per_m2": -3.07, "asymmetry": 0.1}, "C5": {"Vzz_1e21_V_per_m2": 3.72, "asymmetry": 0.42}, "C6": {"Vzz_1e21_V_per_m2": 3.11, "asymmetry": 0.18}, "C7": {"Vzz_1e21_V_per_m2": -3.12, "asymmetry": 0.61}, "C8": {"Vzz_1e21_V_per_m2": 3.6, "asymmetry": 0.81}, "C9": {"Vzz_1e21_V_per_m2": 2.87, "asymmetry": 0.34}, "C10": {"Vzz_1e21_V_per_m2": 3.58, "asymmetry": 0.4}, "C11": {"Vzz_1e21_V_per_m2": 5.07, "asymmetry": 0.03}, "H1": {"Vzz_1e21_V_per_m2": 2.8, "asymmetry": 0.08, "isotope": "2H", "quadrupole_coupling_size_MHz": 0.193, "highest_NQR_line_MHz": 0.149}, "H2": {"Vzz_1e21_V_per_m2": 2.71, "asymmetry": 0.08, "isotope": "2H", "quadrupole_coupling_size_MHz": 0.187, "highest_NQR_line_MHz": 0.144}, "H3": {"Vzz_1e21_V_per_m2": 2.8, "asymmetry": 0.07, "isotope": "2H", "quadrupole_coupling_size_MHz": 0.194, "highest_NQR_line_MHz": 0.149}, "H4": {"Vzz_1e21_V_per_m2": 2.53, "asymmetry": 0.07, "isotope": "2H", "quadrupole_coupling_size_MHz": 0.175, "highest_NQR_line_MHz": 0.134}, "H5": {"Vzz_1e21_V_per_m2": 2.66, "asymmetry": 0.1, "isotope": "2H", "quadrupole_coupling_size_MHz": 0.184, "highest_NQR_line_MHz": 0.142}, "H6": {"Vzz_1e21_V_per_m2": 2.63, "asymmetry": 0.09, "isotope": "2H", "quadrupole_coupling_size_MHz": 0.181, "highest_NQR_line_MHz": 0.14}, "H7": {"Vzz_1e21_V_per_m2": 2.86, "asymmetry": 0.06, "isotope": "2H", "quadrupole_coupling_size_MHz": 0.197, "highest_NQR_line_MHz": 0.151}, "H8": {"Vzz_1e21_V_per_m2": 2.66, "asymmetry": 0.07, "isotope": "2H", "quadrupole_coupling_size_MHz": 0.184, "highest_NQR_line_MHz": 0.141}, "H9": {"Vzz_1e21_V_per_m2": 2.53, "asymmetry": 0.06, "isotope": "2H", "quadrupole_coupling_size_MHz": 0.175, "highest_NQR_line_MHz": 0.134}, "H10": {"Vzz_1e21_V_per_m2": 2.72, "asymmetry": 0.12, "isotope": "2H", "quadrupole_coupling_size_MHz": 0.188, "highest_NQR_line_MHz": 0.147}, "O1": {"Vzz_1e21_V_per_m2": -15.6, "asymmetry": 0.03, "isotope": "17O", "quadrupole_coupling_size_MHz": 9.67, "highest_NQR_line_MHz": 2.9}, "O2": {"Vzz_1e21_V_per_m2": -19.5, "asymmetry": 0.87, "isotope": "17O", "quadrupole_coupling_size_MHz": 12.1, "highest_NQR_line_MHz": 3.26}, "O3": {"Vzz_1e21_V_per_m2": 17.3, "asymmetry": 0.68, "isotope": "17O", "quadrupole_coupling_size_MHz": 10.7, "highest_NQR_line_MHz": 2.99}, "O4": {"Vzz_1e21_V_per_m2": -22.3, "asymmetry": 0.65, "isotope": "17O", "quadrupole_coupling_size_MHz": 13.8, "highest_NQR_line_MHz": 3.87}, "O5": {"Vzz_1e21_V_per_m2": -15.8, "asymmetry": 0.07, "isotope": "17O", "quadrupole_coupling_size_MHz": 9.8, "highest_NQR_line_MHz": 2.94}, "O6": {"Vzz_1e21_V_per_m2": -22.1, "asymmetry": 0.67, "isotope": "17O", "quadrupole_coupling_size_MHz": 13.7, "highest_NQR_line_MHz": 3.83}, "N1": {"Vzz_1e21_V_per_m2": -7.42, "asymmetry": 0.17, "Vzz_axis": "at 88° to its shortest bond (to C)", "isotope": "14N", "quadrupole_coupling_size_MHz": 3.67, "highest_NQR_line_MHz": 2.9}, "N2": {"Vzz_1e21_V_per_m2": -2.58, "asymmetry": 0.05, "Vzz_axis": "at 62° to its shortest bond (to O)", "isotope": "14N", "quadrupole_coupling_size_MHz": 1.28, "highest_NQR_line_MHz": 0.972}}}, "structure": {"cell": {"a": 7.46, "b": 7.418, "c": 10.007, "alpha": 99.45, "beta": 103.43, "gamma": 94.75}, "sites": [["C", "2i", -0.0015, 0.4199, 0.2326], ["C", "2i", 0.0186, 0.3133, 0.5995], ["C", "2i", 0.0284, 0.094, 0.2133], ["C", "2i", 0.0821, 0.5491, 0.3556], ["C", "2i", 0.1347, 0.9395, 0.1704], ["C", "2i", 0.1759, 0.5667, 0.8479], ["C", "2i", 0.1955, 0.3078, 0.6809], ["C", "2i", 0.2467, 0.3007, 0.1391], ["C", "2i", 0.2755, 0.4274, 0.8061], ["C", "2i", 0.3372, 0.1338, 0.0942], ["C", "2i", 0.3484, 0.6704, 0.5399], ["H", "2i", 0.0361, 0.7863, 0.4963], ["H", "2i", 0.0389, 0.8121, 0.1351], ["H", "2i", 0.2341, 0.6681, 0.9426], ["H", "2i", 0.2415, 0.9247, 0.2627], ["H", "2i", 0.2715, 0.6858, 0.6206], ["H", "2i", 0.3666, 0.801, 0.5048], ["H", "2i", 0.4141, 0.4178, 0.8646], ["H", "2i", 0.3824, 0.1528, 0.0006], ["H", "2i", 0.4603, 0.1267, 0.178], ["H", "2i", 0.4827, 0.6265, 0.5801], ["O", "2i", 0.1003, 0.926, 0.7336], ["O", "2i", 0.2142, 0.9684, 0.059], ["O", "2i", 0.2539, 0.5274, 0.4238], ["O", "2i", 0.2548, 0.0961, 0.5055], ["O", "2i", 0.3018, 0.4552, 0.1298], ["O", "2i", 0.4465, 0.1427, 0.7101], ["N", "2i", 0.0929, 0.2674, 0.1924], ["N", "2i", 0.3062, 0.1719, 0.6289]], "relaxed_in": "r²SCAN+rVV10", "starting_structure": "a measured one from the Crystallography Open Database"}, "ground_state": {"method": "r²SCAN+rVV10", "program": "dft", "energy_above_hull_meV_per_atom": 377, "magnetic_order": "none"}, "notes_on_the_results": {"notes": ["By Löwdin's projections, N1's p orbital along the axis of Vzz holds 1.55 electrons, and the two across it 1.19 each on average; N2's p orbital along the axis of Vzz holds 1.13 electrons, and the two across it 1.05 each on average. These counts move charge from anions to cations, so they compare only between sites with like neighbours, and to about 0.03 electron. In our tests such counts followed large changes of a gradient, but not always those of about 10%.", "Where the asymmetry is near 1, Vzz's sign and axis say little.", "The remaining notes are on the crystal's structure and ground state.", "Its volume ends 5% smaller than in the measured structure from which it began. The calculation leaves out thermal and zero-point expansion."]}, "run_times": {"this_property": ["r²SCAN+rVV10 single point with electric field gradients (58 atoms, 96 k-points): 20 s on 16 vCPUs (AMD EPYC).", "r²SCAN+rVV10 single point (58 atoms, 96 k-points): 58 s on 16 vCPUs (Intel Xeon).", "Together these used 21 vCPU-minutes."]}}